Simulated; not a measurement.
{"title": "A matched pair for the selective deposition of Ru: RuCpEt(CO)₂, with no inhibitor, on H-terminated Si and on SiO₂", "precursor": "RuCpEt(CO)₂ [dicarbonyl(cyclopentadienyl)(ethyl)ruthenium]", "co-reactant": "H₂ [hydrogen]", "series": ["Selective deposition: RuCpEt(CO)₂ [dicarbonyl(cyclopentadienyl)(ethyl)ruthenium], with no inhibitor, on two surfaces. The first is each member in turn, and the second is amorphous SiO₂ with 4.1 OH per nm²", "Selective deposition: each precursor, with no inhibitor, on two surfaces. The first is Si(100)-(2×1), with one H on each dimer atom, and the second is amorphous SiO₂ with 4.1 OH per nm²"], "method": "Plane-wave PAW DFT, on periodic slabs. Learned potentials quenched any glass and proposed the poses and paths, and r²SCAN+rVV10 refined the lowest, so it gives the structures, bond lengths and charges. The other functionals' energies are single points on those structures, with hybrids only where the slab has a gap. A lower pose or path may exist, and only a few sorts of first reaction were searched.", "known_errors": "Such calculations failed our test of whether they predict a measured selectivity. A kinetic rule, which we fixed beforehand, turned their energies into a call of growth on one surface, on the other, or with no selectivity. It was right for 22 of 50 published cases (44%), where always saying “no selectivity” is right for 25. Of the 25 selective cases it got 6 and had 3 backwards, and it called 9 of the other 25 selective. Where all the functionals agreed it was right for 19 of 38. On 24 further cases it got 11, as does that same guess. This tests the slabs, the energies and that rule together, and says nothing of any one energy's accuracy. The simpler comparisons of rates that are given here weren't tested themselves, and neither they nor the methods' agreement should be read as a forecast of whether or where a film grows. Each surface is one small, ideal patch, which is taken to stay as it is. A rate is that of the most reactive site that was found, however scarce, so a face with few such sites can seem as reactive as one with many. Steps, grain boundaries, dirt, later reactions, the precursor's decomposition in the gas and the growth of nuclei are left out, so a ratio of first steps' rates isn't a film's selectivity. This method's transition states missed our check against measurements: r²SCAN+rVV10 put 18 of 19, mostly of small molecules on silicon and metals, lower against the gas than experiments do, and was off by 0.38 eV on average (76% of their mean size, or 3.7 decades in a rate at 250 °C), and rev-vdW-DF2 by 0.30 eV (59%). A second check judged r²SCAN+rVV10's mean errors by pass marks that we fixed beforehand. Its measurements are mostly of small molecules, and its desorptions mostly of weakly bound ones, near 200 K. The 55 free-energy barriers to desorption from metals were 22% off, mostly too high, which passes, but is no better than guessing one value for all (rev-vdW-DF2 was 30% off, mostly too low, and misses). Without Au and Ag r²SCAN+rVV10's error is 32%, which would miss. The 31 on bare oxides and graphite were 18% off, which passes (rev-vdW-DF2 was 29% off, and misses). The 20 prefactors of desorption were 1.5 decades off, mostly too high, which only just passes, but is no better than guessing one value for all. The 16 free-energy barriers to a first reaction on metals were 26% off, mostly too low, which misses (rev-vdW-DF2 was 26% off, mostly too low, and misses). The 14 free-energy barriers to a layer's decomposition on metals were 51% off, mostly too high, which misses, and is no better than guessing one value for all (rev-vdW-DF2 was 50% off, and misses). The worst was four times too high, in a perfect layer that left its fragments no free site, and 3 more layers gave no value. The 10 chances that a precursor reacts at a collision were 4.2 decades off, too high in 8, which misses, and is no better than guessing one value for all (rev-vdW-DF2 was 4.0 decades off, too high in 8, and misses). About half of those references are our estimates from the dose that saturates a face, whereas the calculation is for its best site. The 12 chances that H₂ or CH₄ reacts at a collision with a metal were 1.6 decades off, too high in 12, which passes (rev-vdW-DF2 was 1.0 decades off, too high in 10, and passes). The 43 full layers' densities were 27% off, which misses. On metals the outcome was right for 42 of 43 molecules that react on heating, and 18 of 27 that leave whole, which misses. Another 5 of its slowest cases hadn't ended. No rate was checked for a precursor of Mo, Ru or Hf, on a native oxide, or for any precursor on a layer. Our H-terminated Si(100) is taken to keep all its H, but a dimer's loss of H₂ costs only 2.2 eV on average in r²SCAN+rVV10. So a hot face has some bare dimers, whose reactions are left out, and can outweigh those that are given. The SiO₂ slab isn't in its lowest form. The values here count from the slab as it was prepared, unless they say otherwise.", "definitions": "Energies are electronic ones, in eV, with no zero-point term. A binding energy, a top and a reaction energy count from the surface and the molecule apart, and are negative where they lie lower. A reaction's top is its highest saddle, or what stands in for one, and its products may lie higher still. Its barrier is that top above the whole molecule's bound state, as it's given. No barrier was searched between that state and the gas or a path's start, so the desorption barrier is taken as the binding's size. A reaction's values are those of the site where its path was followed, and its product may lie lower at another. A table of the fastest reaction's rates takes each method's own fastest at each temperature. A star marks what is bound to the surface, and ·H a molecule or ligand that has taken up a hydrogen.", "rates": {"about": "Rates are by transition-state theory, from each named method's energies on r²SCAN+rVV10's structures, with a value for each temperature. The spread is the range of the methods' logarithms. rev-vdW-DF2 and optB88-vdW are close kin, so their agreement shows little. Gases are ideal, with their translation, rigid rotation, symmetry number and spin. Calculated vibrations are r²SCAN+rVV10's harmonic ones, of the whole molecule and of the surface's light atoms that it engages. A small imaginary one counts as real, and any under 50 cm⁻¹ is raised to that. Estimated vibrations come from a rule of ours, which turns a gas's rigid motions into soft vibrations and is fitted to calculated ones, so their prefactors are only typical ones. On 919 calculated states, most of them outside that fit, it misses the free energy's thermal part by 12% on average (about 13-fold in a rate at 280 °C), and by far more with bulky ligands, so it's shifted to match a like calculated state where there is one. Where H₂ meets a precursor's fragment, the estimate for a top or an added product is instead the median of the like calculated ones, which misses those by 7% on average. Every site is taken to cover 0.2 nm², to match the calculated one, to ignore its neighbours and to trap each molecule that strikes it while it's empty. Desorption follows from that by detailed balance. “At once” marks a constant over kT/h, about 10¹³ s⁻¹, where this theory fails and no spread is given. A reaction's rate is how fast an unreacted site is converted for good, if that were its only reaction. A product can fall back until its by-product leaves, or until a further step uses it up, which is assumed to take a second. Only the time that a site spends unreacted is counted, so a rate can exceed that step's. The rate includes the wait for a molecule, so it can't exceed the collisions, and methods that all reach that limit may still differ on the barrier. Tunnelling, other conformers and a weakly bound molecule's free gliding are left out, so the spread isn't the whole error. These are single steps on an ideal face, and not rates of growth.", "celsius": [150, 250, 350], "pressures_Pa": {"precursor": 10, "co-reactant": 100}}, "surfaces": {"H-terminated Si": {"is": "Si(100)-(2×1), with one H on each dimer atom", "note": "This is the flat monohydride, whereas a wafer that was last cleaned in HF is rougher and richer in H.", "slab's_band_edges_from_the_vacuum_eV": {"r²SCAN+rVV10": {"highest_filled": -5.24, "lowest_empty": -3.56}, "HSE06-D3(BJ)": {"highest_filled": -5.49, "lowest_empty": -3.37}}}, "SiO₂": {"is": "amorphous SiO₂ with 4.1 OH per nm²", "note": "This is one patch of 1.5 nm² of one glass, whose sites differ from each other and from other patches'. It has strained small rings, and hollows about 5 Å deep.", "slab's_band_edges_from_the_vacuum_eV": {"r²SCAN+rVV10": {"highest_filled": -8.15, "lowest_empty": -1.93}, "HSE06-D3(BJ)": {"highest_filled": -9.09, "lowest_empty": -1.75}}}}, "precursor_on_the_clean_surfaces": {"H-terminated Si": {"cell": "1.18 nm², 80 atoms before the gas, 2×2 k-points and 540 eV", "doubts": ["Some of these results are doubtful; see the notes after them."], "whole_molecule": {"held_by": "no bond or hydrogen bond, going by distances", "shortest_distances_Å": {"its O to the face's Si": 3.39}, "binding_energy_eV": {"r²SCAN+rVV10": -0.51, "rev-vdW-DF2": -0.48, "HSE06-D3(BJ)": -0.63, "ωB97M-V": -0.62}, "vibrations": "calculated", "desorption": {"log10_rate_constant_per_second": {"r²SCAN+rVV10": [12.6, "at once", "at once"], "rev-vdW-DF2": ["at once", "at once", "at once"], "optB88-vdW": [10.6, 12.0, 12.8], "HSE06-D3(BJ)": [11.2, 12.5, "at once"], "ωB97M-V": [11.3, 12.5, "at once"]}}}, "fastest_reaction_by_r²SCAN+rVV10_at_250_C": {"equation": "Si–H* + RuCpEt(CO)₂ → Si–RuEt(CO)₂* + CpH", "sort": "exchange of its C₅H₅ with the face's Si–H", "lengths_at_its_top_Å": {"Si–H, parting": 1.99, "H–C, forming": 1.55, "Ru–Si, forming": 2.55}, "barrier_eV": {"r²SCAN+rVV10": 1.85, "rev-vdW-DF2": 1.76, "optB88-vdW": 1.81, "HSE06-D3(BJ)": 1.86, "ωB97M-V": 2.19, "spread": "0.43 eV (23%)"}, "top_eV": {"r²SCAN+rVV10": 1.33, "rev-vdW-DF2": 1.28, "optB88-vdW": 1.13, "HSE06-D3(BJ)": 1.23, "ωB97M-V": 1.57, "spread": "0.44 eV (33%)"}, "desorption_barrier_of_the_by_product_eV": {"r²SCAN+rVV10": 0.67, "rev-vdW-DF2": 0.62, "optB88-vdW": 0.72, "HSE06-D3(BJ)": 0.53, "ωB97M-V": 0.86, "spread": "0.33 eV (49%)"}, "vibrations": "calculated", "log10_prefactor_per_second_at_250_C": 13.3}, "log10_rate_of_the_fastest_reaction_per_site_per_second": {"r²SCAN+rVV10": [-16.5, -13.4, -11.3], "rev-vdW-DF2": [-15.8, -12.8, -10.8], "optB88-vdW": [-14.0, -11.4, -9.6], "HSE06-D3(BJ)": [-15.2, -12.4, -10.4], "ωB97M-V": [-19.3, -15.6, -13.2], "spread": [5.3, 4.2, 3.6]}, "other_reactions": [{"equation": "Si–H* + RuCpEt(CO)₂ → Si–Ru(C₅H₅)(CO)₂* + C₂H₆", "doubts": ["Some of these results are doubtful; see the notes after them."], "r²SCAN+rVV10": {"top_eV": 1.53}, "notes_on_the_results": {"doubts": ["Another proposed path, which might be lower, came to nothing in DFT."]}}, {"equation": "Si–H* + RuCpEt(CO)₂ → Si–Et* + RuH(C₅H₅)(CO)₂", "doubts": ["Some of these results are doubtful; see the notes after them."], "r²SCAN+rVV10": {"top_eV": 1.57}, "notes_on_the_results": {"doubts": ["Another proposed path, which might be lower, came to nothing in DFT."]}}, {"equation": "RuCpEt(CO)₂ → Ru(C₅H₅)(CO)₂* + Et*, opening one of the face's Si–Si bonds", "r²SCAN+rVV10": {"top_eV": 1.64, "reaction_energy_eV": -1.31}}, {"equation": "RuCpEt(CO)₂ → Ru(C₅H₅)Et(CO)* + CO", "r²SCAN+rVV10": {"top_eV": 1.79}, "notes_on_the_results": {"doubts": ["A path with a saddle 0.23 eV lower was passed over, for its poorer product or its other stages."]}}], "notes_on_the_results": {"doubts": ["D3's coefficients for Ru switch near these structures, by a step of about 0.12 eV for each such atom, so HSE06-D3(BJ)'s values are less sure."]}}, "SiO₂": {"cell": "1.45 nm², 101 atoms before the gas, 1×1 k-points and 540 eV", "doubts": ["Some of these results are doubtful; see the notes after them."], "whole_molecule": {"held_by": "2 hydrogen bonds between its O and the face's H", "shortest_distances_Å": {"its O to the face's H": 1.78}, "bader_charge_of_the_bound_molecule_e": 0.03, "binding_energy_eV": {"r²SCAN+rVV10": -1.08, "rev-vdW-DF2": -0.96, "optB88-vdW": -1.32, "HSE06-D3(BJ)": -1.16, "ωB97M-V": -1.03, "spread": "0.36 eV (33%)"}, "vibrations": "calculated", "desorption": {"log10_prefactor_per_second_at_250_C": 19.2, "log10_rate_constant_per_second": {"r²SCAN+rVV10": [7.8, 10.0, 11.4], "rev-vdW-DF2": [9.1, 11.1, 12.4], "optB88-vdW": [4.9, 7.6, 9.5], "HSE06-D3(BJ)": [6.8, 9.2, 10.8], "ωB97M-V": [8.3, 10.4, 11.8], "spread": [4.2, 3.5, 2.9]}}}, "fastest_reaction_by_r²SCAN+rVV10_at_250_C": {"equation": "O–H* + RuCpEt(CO)₂ → O–Ru(C₅H₅)(CO)₂* + C₂H₆", "doubts": ["Its top is the highest structure on the lowest way through all that DFT's search calculated, and may be no true saddle.", "Some of these results are doubtful; see the notes after them."], "sort": "exchange of its Et with the face's O–H", "lengths_at_its_top_Å": {"O–H, parting": 1.42, "Ru–C, parting": 2.34, "H–C, forming": 1.39, "Ru–O, forming": 3.1}, "barrier_eV": {"r²SCAN+rVV10": 1.19, "rev-vdW-DF2": 1.11, "optB88-vdW": 1.16, "HSE06-D3(BJ)": 1.22, "ωB97M-V": 1.09, "spread": "0.13 eV (11%)"}, "top_eV": {"r²SCAN+rVV10": 0.11, "rev-vdW-DF2": 0.14, "optB88-vdW": -0.16, "HSE06-D3(BJ)": 0.06, "ωB97M-V": 0.06, "spread": "0.30 eV (273%)"}, "desorption_barrier_of_the_by_product_eV": {"r²SCAN+rVV10": 0.19, "rev-vdW-DF2": 0.16, "HSE06-D3(BJ)": 0.19, "ωB97M-V": 0.19}, "vibrations": "calculated", "log10_prefactor_per_second_at_250_C": 14.1, "notes_on_the_results": {"doubts": ["An approximate top stands in for its transition state, so its rate is rough."]}}, "log10_rate_of_the_fastest_reaction_per_site_per_second": {"r²SCAN+rVV10": [-2.1, -2.0, -1.8], "rev-vdW-DF2": [-2.5, -2.2, -2.0], "optB88-vdW": [1.0, 0.6, 0.4], "HSE06-D3(BJ)": [-1.5, -1.5, -1.4], "ωB97M-V": [-1.5, -1.4, -1.4], "spread": [3.5, 2.8, 2.4]}, "other_reactions": [{"equation": "O–H* + RuCpEt(CO)₂ → O–RuEt(CO)₂* + CpH", "doubts": ["Some of these results are doubtful; see the notes after them."], "r²SCAN+rVV10": {"top_eV": 0.49, "the_same_with_the_product_settled_to_a_lower_form_which_the_rates_do_not_use_eV": 0.85}, "notes_on_the_results": {"doubts": ["Its rate has the by-product leave before the product takes its settled form, which has more bonds to the face. If the two go together, the reaction may last more readily than its rate says, by up to 2.1 decades in r²SCAN+rVV10 at 250 °C."]}}, {"equation": "RuCpEt(CO)₂ → Ru(C₅H₅)Et(CO)* + CO", "r²SCAN+rVV10": {"top_eV": 1.34, "the_same_with_the_product_settled_to_a_lower_form_which_the_rates_do_not_use_eV": 1.31}}], "notes_on_the_results": {"doubts": ["D3's coefficients for Ru switch near these structures, by a step of about 0.08 eV for each such atom, so HSE06-D3(BJ)'s values are less sure."]}}}, "co_reactant_on_the_clean_surface": {"H-terminated Si": {"cell": "1.18 nm², 80 atoms before the gas, 2×2 k-points and 510 eV", "whole_molecule": {"held_by": "no bond or hydrogen bond, going by distances", "shortest_distances_Å": {"its H to the face's H": 2.64}, "binding_energy_eV": {"r²SCAN+rVV10": -0.04, "rev-vdW-DF2": -0.05, "optB88-vdW": -0.07, "HSE06-D3(BJ)": -0.08, "ωB97M-V": -0.08, "spread": "0.04 eV"}, "vibrations": "calculated", "desorption": {"log10_prefactor_per_second_at_250_C": 12.4, "log10_rate_constant_per_second": {"r²SCAN+rVV10": ["at once", 12.9, 12.8], "rev-vdW-DF2": [12.8, 12.8, 12.7], "optB88-vdW": [12.6, 12.6, 12.6], "HSE06-D3(BJ)": [12.5, 12.5, 12.4], "ωB97M-V": [12.5, 12.5, 12.5], "spread": [null, 0.4, 0.4]}}}, "fastest_reaction_by_r²SCAN+rVV10_at_250_C": {"equation": "H₂ → H* + H*, opening one of the face's Si–Si bonds", "sort": "scission of its H–H bond", "lengths_at_its_top_Å": {"H–H, parting": 0.88, "Si–Si, parting": 3.15, "H–Si, forming": 1.79}, "barrier_eV": {"r²SCAN+rVV10": 2.54, "rev-vdW-DF2": 2.47, "optB88-vdW": 2.51, "HSE06-D3(BJ)": 2.5, "ωB97M-V": 2.72, "spread": "0.25 eV (10%)"}, "top_eV": {"r²SCAN+rVV10": 2.5, "rev-vdW-DF2": 2.42, "optB88-vdW": 2.44, "HSE06-D3(BJ)": 2.42, "ωB97M-V": 2.64, "spread": "0.22 eV (9%)"}, "reaction_energy_eV": {"r²SCAN+rVV10": -0.21, "rev-vdW-DF2": -0.17, "optB88-vdW": -0.25, "HSE06-D3(BJ)": -0.23, "ωB97M-V": -0.33, "spread": "0.16 eV (76%)"}, "vibrations": "calculated", "log10_prefactor_per_second_at_250_C": 10.6}, "log10_rate_of_the_fastest_reaction_per_site_per_second": {"r²SCAN+rVV10": [-25.9, -20.1, -16.2], "rev-vdW-DF2": [-24.8, -19.3, -15.5], "optB88-vdW": [-25.2, -19.5, -15.7], "HSE06-D3(BJ)": [-24.8, -19.3, -15.5], "ωB97M-V": [-27.5, -21.5, -17.3], "spread": [2.7, 2.2, 1.8]}}}, "co_reactant_on_what_the_precursor_leaves_at_250_C": {"SiO₂": {"the_fragment": "It's the product of O–H* + RuCpEt(CO)₂ → O–Ru(C₅H₅)(CO)₂* + C₂H₆. The fragment is taken as given. By r²SCAN+rVV10 at 250 °C and 10 Pa it forms at 10^-2.0 s⁻¹ for each site. That first reaction has doubts of its own. An atom that is called the face's may be the fragment's.", "cell": "1.45 nm², 115 atoms before the gas, 1×1 k-points and 540 eV", "whole_molecule": {"held_by": "no bond or hydrogen bond, going by distances", "shortest_distances_Å": {"its H to the face's H": 2.19}, "bader_charge_of_the_bound_molecule_e": 0.01, "binding_energy_eV": {"r²SCAN+rVV10": -0.1, "rev-vdW-DF2": -0.09, "optB88-vdW": -0.11, "HSE06-D3(BJ)": -0.11, "ωB97M-V": -0.1, "spread": "0.02 eV (20%)"}, "vibrations": "calculated", "desorption": {"log10_rate_constant_per_second": {"r²SCAN+rVV10": ["at once", "at once", "at once"], "rev-vdW-DF2": ["at once", "at once", "at once"], "optB88-vdW": ["at once", "at once", 13.1], "HSE06-D3(BJ)": ["at once", "at once", 13.1], "ωB97M-V": ["at once", "at once", "at once"]}}}, "fastest_reaction_by_r²SCAN+rVV10_at_250_C": {"equation": "Ru(C₅H₅)(CO)₂* + H₂ → RuH(C₅H₅)(CO)₂* + H*, with that H on an atom that held the fragment, and then RuC₇H₆O₂ leaves to the gas", "doubts": ["Some of these results are doubtful; see the notes after them."], "sort": "scission of its H–H bond across the fragment's bond to the face", "lengths_at_its_top_Å": {"H–H, parting": 0.76, "H–O, forming": 2.11, "Ru–H, forming": 2.37}, "top_eV": {"r²SCAN+rVV10": 1.06, "rev-vdW-DF2": 1.04, "optB88-vdW": 1.02, "HSE06-D3(BJ)": 1.08, "ωB97M-V": 1.09, "spread": "0.07 eV (7%)"}, "desorption_barrier_of_the_by_product_eV": {"r²SCAN+rVV10": 0.9, "rev-vdW-DF2": 0.83, "optB88-vdW": 1.1, "HSE06-D3(BJ)": 1.02, "ωB97M-V": 0.96, "spread": "0.27 eV (30%)"}, "vibrations": "calculated", "log10_prefactor_per_second_at_250_C": 12.0, "notes_on_the_results": {"doubts": ["Its by-product was taken away and the rest relaxed. A short scan of any bond that held it met nothing harder than the reaction itself, but no saddle was searched for, so the rate is an upper limit."]}}, "log10_rate_of_the_fastest_reaction_per_site_per_second": {"r²SCAN+rVV10": [-8.7, -6.1, -4.4], "rev-vdW-DF2": [-8.5, -6.0, -4.2], "optB88-vdW": [-8.3, -5.8, -4.1], "HSE06-D3(BJ)": [-8.9, -6.3, -4.5], "ωB97M-V": [-9.0, -6.4, -4.6], "spread": [0.7, 0.6, 0.5]}, "other_reactions": [{"equation": "Ru(C₅H₅)(CO)₂* + H₂ → RuH(CO)₂* + CpH", "r²SCAN+rVV10": {"top_eV": 1.81}, "notes_on_the_results": {"doubts": ["At its path's end the fragment's metal has lost its last bond to the face, which the equation doesn't show."]}}]}}, "comparison": {"about": "These are calculated steps on ideal slabs, and no forecast of whether or where a film grows, even where the methods agree. A rule that we built on such steps called 22 of 50 published cases of selective deposition rightly (44%), where always saying “no selectivity” gets 25. What follows comes from the same states as the rates above. The precursor's uptake is how often an empty site gains it for at least a second. Where the bound molecule stays that long, every collision is assumed to count, less any that a calculated saddle before that state turns back. Otherwise it's the collisions times the chance of its likeliest reaction that leaves its central atom there. It has a range where a product can fall back or carry that atom off, or where the whole molecule, if it ignored its neighbours, would fill most sites but leaves within a second, as the further step that uses that state up takes a second or no time. Where r²SCAN+rVV10 has a by-product leave within that second, its calculated exit is the further step, and gives no range.", "log10_of_the_precursor's_uptake_on_H-terminated Si_over_that_on_SiO₂": {"r²SCAN+rVV10": [-14.3, -11.4, -9.5], "rev-vdW-DF2": [-13.3, -10.6, -8.8], "optB88-vdW": [-15.1, -12.0, -10.0], "HSE06-D3(BJ)": [-13.6, -10.9, -9.0], "ωB97M-V": [-17.8, -14.2, -11.8], "spread": [4.5, 3.6, 3.0]}, "at_250_C": "By r²SCAN+rVV10, on H-terminated Si the precursor is taken up by reacting (Si–H* + RuCpEt(CO)₂ → Si–RuEt(CO)₂* + CpH), at under 10^-10 s⁻¹. On SiO₂ the precursor is taken up by reacting (O–H* + RuCpEt(CO)₂ → O–Ru(C₅H₅)(CO)₂* + C₂H₆), at very roughly 10^-2 s⁻¹. On SiO₂ the top is approximate, so the rate is rough. Its calculated uptake is at least tenfold faster on SiO₂ by all 5 methods."}, "run_times": {"about": "Measured hours of all the calculations that this pair draws on, most of which other records share. A card is a GPU.", "programs": ["dft", "dft", "PET-MAD-S 1.6.0", "dft-python", "simple-dftd3 1.7"], "r²SCAN+rVV10": {"core_hours": 708.64, "card_hours": 0.42}, "rev-vdW-DF2": {"core_hours": 28.87}, "optB88-vdW": {"core_hours": 37.51}, "HSE06-D3(BJ)": {"core_hours": 85.64, "card_hours": 0.17}, "ωB97M-V": {"core_hours": 203.5, "card_hours": 0.33}, "searches, and other runs": {"core_hours": 316.25, "card_hours": 0.44}}}